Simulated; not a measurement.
{"reaction": "[HfEt4]2 → 2 HfEt4", "what": "Splitting the dimer of tetraethylhafnium, in the gas", "ligands": {"Et": "ethyl"}, "about": "Each species is calculated as one uncharged molecule in vacuum, in its lowest form found, whatever its form in a real solid, liquid or vapour. Molecules are chosen to fill series, and some have never been made.", "series": ["Splitting the dimer of MEt4, in the gas", "Splitting the dimer of HfZ4, in the gas"], "method": {"program": "The DFT code, in Gaussian basis sets, with all electrons and scalar relativity (X2C).", "structures": "Shapes, conformers and spins were searched with the learned potential OrbMol-v2. The lowest few of each spin were then relaxed in PBE0-D3(BJ), which also gave the harmonic vibrations. That used x2c-TZVPPall on C and H, and the energies' basis on other atoms.", "energies": "Single points on those structures, each with a search for lower electronic states, in x2c-TZVPPall (quadruple zeta from K on) with added diffuse functions, and with no counterpoise correction. Open shells are unrestricted, and so is a singlet where that lowers it. Each species has the spin that is lowest in ωB97M-V, which is the main method. ωB97M(2) is a double hybrid.", "thermal_terms": "An ideal gas at 1 bar, of rigid rotors with PBE0-D3(BJ)'s unscaled harmonic vibrations. The entropy of modes under about 100 cm⁻¹ is damped by Grimme's formula. Only one conformer counts, so entropies and free energies of floppy molecules are rough. All the methods share these terms, and the spin–orbit shift.", "charges_and_bond_orders": "Intrinsic charges and spin populations come from the DFT code's own form of intrinsic atomic orbitals, and bond orders are Wiberg–Mayer indices in similar orbitals.", "spin_orbit_coupling": "Its shift is that of self-consistent two-component PBE0, in a triple-zeta basis with spin–orbit core potentials on heavy atoms. A light degenerate radical has its first-order lowering instead, and a free F, Cl or Br atom has its hydride's shift plus that lowering (an atom's from the DFT code's built-in PBE atom)."}, "check_against_measurements": "This reaction counts as unchecked, as the check had too few cases like it. On 20 measured enthalpies of splitting dimers (halides of Li, Na, K, Al, Ga, In, Sn and Fe, and Al2Me6), ωB97M-V is off by a mean of 5 kJ/mol (3.1%), and passes the marks that were set beforehand.", "check_of_the_search": "Of 139 random reactions that were searched again, with 2.5 times the effort and other random starts, 0 of 263 species and 2 of 32 saddles came out over 4 kJ/mol lower. The largest fall in a barrier was 41 kJ/mol (13%). The reaction enthalpies moved by a mean of 0.1 kJ/mol (0.04%). That leaves out 1 whose repeat hadn't ended.", "products_less_reactants": {"enthalpy_at_298_K_kJ_per_mol": {"ωB97M-V": 66.2, "PBE0-D3(BJ)": 51.9, "r²SCAN-D4": 47.9, "ωB97M(2)": 80.6}, "agreement": "The 4 values agree on its sign. They span 33 kJ/mol, or 49% of ωB97M-V's.", "its_parts_kJ_per_mol": {"ωB97M-V electronic energy": 79.0, "spin–orbit shift": -1.1, "PBE0-D3(BJ) zero-point energy": -18.3, "heating to 298 K": 6.6}, "PBE0-D3(BJ)_entropy_at_298_K_J_per_mol_K": 282, "ωB97M-V_Gibbs_energy_at_1_bar_kJ_per_mol": {"298 K": -18, "500 K": -70, "700 K": -120}, "D3(BJ)_dispersion's_part_of_PBE0's_value_kJ_per_mol": 56.7}, "ceilings_on_the_rate": {"method": "A rough ceiling, as no path was searched: the equilibrium constant, times the rate at which the two products would rejoin if every collision of hard spheres 5 Å across did so, and at most kT/h. A barrier to rejoining, a change of spin or the need to line up makes the real rate lower, perhaps by powers of ten. It's the forward rate alone, in the high-pressure limit, so a small molecule at a reactor's pressure can be far slower, and a surface far faster. The rates aren't checked against measurements, and an error of 10 kJ/mol changes one 8-fold at 300 °C. The methods share their entropies, whose error can be tenfold too, and isn't in the spread.", "200 °C": "In every method it's at the cap that kT/h sets, 10^13.0 per s, so the energies don't limit it.", "300 °C": "In every method it's at the cap that kT/h sets, 10^13.1 per s, so the energies don't limit it.", "400 °C": "In every method it's at the cap that kT/h sets, 10^13.1 per s, so the energies don't limit it."}, "species": [{"species": "[HfEt4]2", "name": "tetraethylhafnium dimer", "formula": "C16H40Hf2", "spin": "singlet", "starts_relaxed": {"by the learned potential": 88, "by DFT, until clearly higher": 4}, "in_PBE0-D3(BJ)": {"bonds_to_the_centre": [{"ligand": "Et", "count": 2, "binds": "bridging", "distances_Å": {"Hf–C": [2.408, 2.431]}, "sum_of_those_bonds'_orders": 0.9, "ligand's_intrinsic_charge_e": -0.25}, {"ligand": "Et", "count": 6, "distances_Å": {"Hf–C": 2.219}, "bond_order": 0.83, "relaxed_force_constant_N_per_m": 177, "ligand's_intrinsic_charge_e": -0.36}], "angles_degrees": {"C–Hf–C": [76, 82, 91, 97, 98, 101, 107, 119, 133, 156]}, "distance_between_the_centres_Å": 3.114, "bond_order_between_the_centres": 0.15, "centre's_charge_e": {"intrinsic": 1.33, "Bader": 2.25}, "dipole_moment_D": 3.03, "highest_filled_level_eV": -6.45, "orbital_gap_eV": 5.26, "zero_point_energy_kJ_per_mol": 1341.0, "entropy_at_298_K_J_per_mol_K": 846, "strongest_harmonic_infrared_bands_[cm⁻¹,km/mol]": [[504, 100], [3020, 360], [3074, 197], [3080, 74], [3101, 101]], "atoms_Å": "Hf 0.000 0.000 0.000; C -1.518 -1.631 -3.021; C -0.470 -1.330 -1.951; H -1.280 -1.193 -4.002; H -1.611 -2.702 -3.216; H -2.508 -1.266 -2.736; H 0.441 -1.902 -2.142; H -0.890 -1.779 -1.023; C 1.702 3.281 -3.523; C 0.747 2.734 -2.462; H 1.222 3.374 -4.502; H 2.090 4.272 -3.268; H 2.562 2.621 -3.659; H -0.053 3.468 -2.272; H 1.276 2.647 -1.505; C 0.634 -2.612 1.630; C -0.457 -1.543 1.539; H 0.698 -3.203 0.711; H 1.624 -2.178 1.794; H 0.459 -3.317 2.448; H -0.520 -0.990 2.488; H -1.437 -2.017 1.415; C -2.086 2.909 -4.628; C -1.799 1.406 -4.576; H -1.171 3.500 -4.716; H -2.597 3.254 -3.725; H -2.721 3.183 -5.476; H -1.317 1.084 -5.511; H -2.740 0.847 -4.528; Hf -0.354 0.875 -2.968; C 1.222 -1.387 -4.923; C 1.273 -0.082 -4.144; H 2.145 -1.592 -5.475; H 1.055 -2.244 -4.264; H 0.410 -1.388 -5.656; H 2.154 -0.074 -3.485; H 1.450 0.752 -4.849; C 3.105 0.357 0.743; C 2.183 -0.107 -0.385; H 2.861 -0.119 1.698; H 4.158 0.136 0.542; H 3.025 1.435 0.902; H 2.458 0.405 -1.315; H 2.361 -1.175 -0.591; C -1.118 2.509 1.967; C 0.040 1.848 1.235; H -0.808 3.373 2.565; H -1.883 2.867 1.273; H -1.612 1.813 2.652; H 0.789 1.511 1.976; H 0.573 2.595 0.629; C -2.726 0.425 -0.093; C -1.834 1.162 -1.091; H -2.951 -0.593 -0.421; H -3.680 0.935 0.060; H -2.288 0.353 0.913; H -2.385 1.089 -2.055; H -1.817 2.231 -0.867"}}, {"species": "HfEt4", "name": "tetraethylhafnium", "formula": "C8H20Hf", "spin": "singlet", "starts_relaxed": {"by the learned potential": 32, "by DFT, until clearly higher": 3}, "in_PBE0-D3(BJ)": {"bonds_to_the_centre": [{"ligand": "Et", "count": 4, "distances_Å": {"Hf–C": 2.208}, "bond_order": 0.85, "relaxed_force_constant_N_per_m": 187, "ligand's_intrinsic_charge_e": -0.38}], "angles_degrees": {"C–Hf–C": [108, 109, 110, 111]}, "centre's_charge_e": {"intrinsic": 1.51, "Bader": 2.26}, "dipole_moment_D": 0.0, "highest_filled_level_eV": -6.73, "orbital_gap_eV": 6.16, "zero_point_energy_kJ_per_mol": 661.3, "entropy_at_298_K_J_per_mol_K": 564, "strongest_harmonic_infrared_bands_[cm⁻¹,km/mol]": [[431, 72], [906, 58], [3020, 193], [3076, 138], [3092, 130]], "atoms_Å": "Hf 0.000 0.000 0.000; C -2.874 0.414 1.051; C -2.025 0.868 -0.140; H -3.021 -0.670 1.054; H -2.407 0.672 2.007; H -3.870 0.867 1.061; H -1.942 1.964 -0.147; H -2.515 0.599 -1.084; C 0.539 2.302 2.158; C 1.074 0.955 1.670; H 1.118 2.711 2.992; H 0.557 3.054 1.364; H -0.497 2.229 2.498; H 1.079 0.227 2.497; H 2.128 1.055 1.370; C 1.963 -0.850 -2.378; C 1.110 0.316 -1.877; H 1.363 -1.747 -2.556; H 2.480 -0.624 -3.317; H 2.734 -1.127 -1.653; H 1.736 1.210 -1.743; H 0.366 0.597 -2.639; C -1.176 -2.774 -0.673; C -0.211 -2.169 0.351; H -1.271 -3.860 -0.579; H -2.184 -2.360 -0.575; H -0.853 -2.580 -1.702; H 0.777 -2.643 0.264; H -0.555 -2.380 1.372"}}], "notes_on_the_results": {"remarks": ["The dimer is bridged by 2 Et."]}, "run_times": ["search over shapes, conformers and spins, with the learned potential OrbMol-v2, 2 runs (29 to 58 atoms): 189 to 2,420 s each on 4 vCPUs (AMD EPYC).", "PBE0-D3(BJ) relaxations and vibrations, in the DFT code (58 atoms): 2,282 s on 32 vCPUs (AMD EPYC).", "single points in four functionals, with PBE0's charges and bond orders, in the DFT code (58 atoms): 606 s on 32 vCPUs (AMD EPYC).", "PBE0-D3(BJ) relaxations and vibrations, in the DFT code (29 atoms): 539 s on 16 vCPUs (AMD EPYC).", "single points in four functionals, with PBE0's charges and bond orders, in the DFT code (29 atoms): 164 s on 16 vCPUs (AMD EPYC).", "PBE0 single points without and with spin–orbit coupling, in the DFT code (58 atoms): 51 s on 32 vCPUs (AMD EPYC).", "PBE0 single points without and with spin–orbit coupling, in the DFT code (29 atoms): 25 s on 8 vCPUs (AMD EPYC)."]}